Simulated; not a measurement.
{"formula": "SmPtAl", "space_group": "Pnma", "property": "optical response and colour of a metal", "method": {"name": "r²SCAN", "program": "our DFT code", "known_error": "In our tests on 21 metals, its reflectance near 633 nm missed the measured one by 4 percentage points in the median, but by 19 to 28 in copper, TiN and AuAl₂, and in an earlier test by 38 in VN."}, "notes": ["The spectrum is that of independent particles, without local fields or spin–orbit coupling. The free electrons' damping isn't calculated, but taken as 0.1 eV. The transitions between bands are smeared by 0.1 eV, and their lifetimes, which would smooth peaks and dips, are left out.", "A reflectance is a flat surface's at normal incidence, and the colour is that of its mirror reflection in daylight. They and ε are means over polarisations. The film is free-standing and has that mean ε, and the sunlight is AM1.5G. The sphere is far smaller than the wavelength, and a value for a range is a mean over photon energy.", "The 4f electrons of Sm are held in the core, so every transition from or to them is missing.", "The lowest plasmon is taken as the first energy at which ε₁ rises through zero with an ε₂ under 2, or under 5 if that zero is sharp. The strongest peak of energy loss can lie far higher. Over 8 eV ε₁ often grazes zero, so the plasmon can be many eV wide, and another zero could have counted. Its energy hasn't been tested against measurement.", "The remaining notes are on the crystal's structure and ground state.", "Sm is calculated as trivalent, with its 4f electrons held in the core, so their moment and levels are left out. Its PAW file is pslibrary's, regenerated with an added f projector that was set by agreement with VASP.", "The ground state's values with spin–orbit coupling are our DFT code's without it, plus the changes that VASP finds in r²SCAN, since our DFT code can't add it with our PAW files that hold 4f electrons in the core."], "structure": {"cell": {"a": 7.051, "b": 4.463, "c": 7.755}, "sites": [["Sm", "4c", 0.0306, 0.25, 0.1809], ["Pt", "4c", 0.2793, 0.25, 0.8854], ["Al", "4c", 0.1432, 0.25, 0.5657]], "relaxed_in": "r²SCAN", "starting_structure": "a calculated one from the Materials Project"}, "values": {"unscreened_plasma_energy_of_free_electrons_eV": 3.34, "least_unscreened_plasma_energy_over_polarisations_eV": 2.68, "polarisation_of_plasmon_and_onset": "along b", "lowest_plasmon_eV": 14.82, "interband_onset_eV": null, "reflectance_percent": {"450 nm": 50, "550 nm": 50, "633 nm": 56, "650 nm": 57}, "permittivity_at_633_nm": {"ε1": -2.1, "ε2": 15}, "interband_ε2": {"0.5 eV": 53, "0.75 eV": 52, "1 eV": 45, "1.25 eV": 36, "1.5 eV": 26, "2 eV": 14, "3 eV": 9.4, "5 eV": 8.4}, "plasmonic_quality_−ε1/ε2_at_633_nm": 0.15, "colour_CIELAB": {"L*": 77, "a*": 2, "b*": 2, "C*": 3}, "sunlight_absorbed_by_an_opaque_piece_percent": 41, "daylight_through_a_10_nm_film_percent": 29, "width_of_hyperbolic_range_eV": 0.0, "absorption_of_a_small_sphere_in_water_um2_per_um3": {"400 to 700 nm": 20, "700 to 1350 nm": 4.8}, "mean_interband_ε2_from_800_to_2500_nm": 42}, "ground_state": {"method": "r²SCAN", "program": "our DFT code", "energy_above_hull_meV_per_atom": 0, "magnetic_order_without_4f_moments": "none"}, "notes_on_the_results": {"notes": ["The free electrons' plasma energy is 3.34 eV (3.5 along a, 3.7 along b and 2.7 along c). The plasmon is given for light polarised along b, where the crystal conducts best. That polarisation's ε₁ first rises through zero at 2.33 eV, but with an ε₂ of 9.6 that is too damped to count as a plasmon. The lowest zero that is sharp, or has little loss, is the plasmon at 14.82 eV.", "Up to 8 eV, the mean ε₂ of the transitions between bands has a local peak of 11 at 3.9 eV. For light polarised along b, the ε₂ of the transitions between bands is already over 1 at 0.3 eV, the lowest energy that is looked at, so no onset is given. A clear window, in which it stays under 1 just above the plasmon, is looked for only where the plasmon lies under 5 eV.", "At 633 nm, by axis, ε is −6.7 + 14i along a, −6.5 + 10i along b and 6.9 + 19i along c. Depending on the polarisation, it reflects 60% along a, 59% along b and 48% along c, a contrast of 11 points by the unrounded values.", "The absorption of a small sphere of it in water has no strong, clear peak between 0.5 and 5 eV, but rises to 54 μm² per μm³ by 5 eV. The sphere's plasmon needs ε₁ near −3.5 and a small ε₂.", "From 1.73 eV to 3.69 eV, ε₁ is negative for one polarisation and positive for another, and that is the widest of several such stretches. But to count as hyperbolic it has to be larger in size than ε₂ in both, and no such range is 0.05 eV wide. Within that stretch it comes nearest at 2.00 eV, where ε is −6.1 + 14i along a, −5.5 + 9.6i along b and 7.3 + 20i along c."]}, "run_times": {"this_property": ["Our DFT code, r²SCAN single point with independent-particle optics (12 atoms, 240 k-points, 110 empty bands): 70 min on 4 vCPUs (AMD EPYC)."]}}